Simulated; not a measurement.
{"formula": "CdGaSbSe", "space_group": "R3m", "property": "point defect", "of": {"defect": "Ga vacancy"}, "method": {"name": "HSE06 supercell at one k-point, with the atoms held where r²SCAN+rVV10 left them after a search in PBEsol, and corrected for its size", "program": "VASP 6.6.1, with our DFT code for the band gap and the permittivities, and pydefect 0.10.1 for the correction"}, "notes": ["Charges from +1 to −3 were calculated, in a supercell of 48 atoms whose images lie 11.4 Å apart. There, at one mean-value k-point, away from Γ, VASP relaxed 22 defect structures with PBEsol, and then, with r²SCAN+rVV10, the best at each charge that the defect held. A relaxation stops, often at its first step in the second functional, once it is predicted to gain under 4 meV more in the first or 8 meV in the second, and that gain is counted. One that runs out of steps may have up to 50 meV left. The size correction (after Kumagai and Oba) uses a static permittivity of 12.5 to 12.9 by axis.", "At a charge of −1 or above, the vacancy's holes can bond the anions around it in many ways. So further starting structures brought those anions together, or moved one towards the empty site. The most promising new structures, if any, were also relaxed in r²SCAN+rVV10, and count where it finds them clearly lower. A still lower one isn't ruled out.", "Only the nearest neighbours are listed, so longer bonds may be left out.", "The remaining notes are on the crystal's structure and ground state.", "Without spin–orbit coupling, a narrow gap in r²SCAN+rVV10 of a compound of Sb, Te, Hg or Tl can be too wide as well as too narrow.", "With spin–orbit coupling a gap in r²SCAN+rVV10 is usually too narrow, so it needn't be nearer the real one than the gap without."], "caution": "Some of these results are doubtful; see the notes after them.", "values": {"host_band_gap_eV": 0.97, "stable_charges": [1, -1, -2], "further_charges_may_be_stable": true, "transition_levels": [{"charges": "+1/-1", "above_valence_band_eV": 0.11, "below_conduction_band_eV": 0.86}, {"charges": "-1/-2", "above_valence_band_eV": 0.64, "below_conduction_band_eV": 0.33}]}, "structure": {"cell": {"a": 4.305, "c": 21.238}, "sites": [["Cd", "3a", 0, 0, 0], ["Ga", "3a", 0, 0, 0.4956], ["Sb", "3a", 0, 0, 0.8692], ["Se", "3a", 0, 0, 0.3799]], "relaxed_in": "r²SCAN+rVV10", "starting_structure": "a guess, made by putting other elements into a structure that a learned potential had relaxed, and scaling its cell"}, "ground_state": {"method": "r²SCAN+rVV10", "program": "our DFT code", "energy_above_hull_meV_per_atom": 13, "magnetic_order": "none"}, "notes_on_the_results": {"notes": ["VASP then ran HSE06 on five of the defect's structures and on the perfect cell, with the atoms held. Those are the states that were stable in r²SCAN or might become so, and the hybrid hasn't tested any other charge. The valence-band top is the perfect cell's highest level, moved by r²SCAN's step from its k-point to the true top, and the gap of 1.0 eV is HSE06's by our DFT code. These values leave out spin–orbit coupling, which narrows the ground state's gap by 0.20 eV.", "As the Fermi level rises through the gap, the defect's charge goes from +1 to −1, then −2. (+1/−1) lies 0.11 eV above the valence-band top and 0.86 eV below the conduction-band bottom. It takes more than one electron at once, but there the charge 0 lies 0.08 eV higher by a hydrogen-like estimate, so near that a negative U isn't shown. (−1/−2) lies 0.64 eV above the valence-band top and 0.33 eV below the conduction-band bottom.", "Counting from the valence-band top, the study from r²SCAN+rVV10's energies, in the same gap, has (+1/−1) at 0.08 eV; (−1/−2) at 0.28 eV. Not all of that study's levels are settled.", "At a charge of −2, with one unpaired electron and 41% of the atoms' spin on one Sb, its nearest Se (at first 2.46 Å away) moves about 0.1 Å inwards, and its 3 nearest Sb (at first 2.63 Å away) move by 0.3 to 0.5 Å inwards. At a charge of −1, its nearest Se (at first 2.46 Å away) moves about 0.15 Å inwards, and its 3 nearest Sb (at first 2.63 Å away) move about 0.45 Å inwards. At a charge of +1, one Sb atom nearby moves 1.5 Å towards the site, and then has 1 Se at 2.66 Å, 2 Ga at 2.97 Å and 2 Sb at 3.14 Å.", "The closed shell at a charge of −3 didn't come out stable, but may be, since in r²SCAN the size correction and the valence-band top's move to HSE06's come to over two thirds of its level's height.", "The level (+1/−1) lies so near the valence-band top that the charge +1 may not be stable."], "on_the_method": {"known_error": "This sort of defect wasn't checked systematically, but donors' levels deeper than 0.1 eV were 0.3 eV from measured ones on average, and anion vacancies' 0.5 eV."}}, "run_times": {"this_property": ["Our DFT code, r²SCAN single point, 2 runs (4 atoms): 6 s (108 k-points) and 8 s (392 k-points) on 4 vCPUs (AMD EPYC).", "Our DFT code, r²SCAN single point with band energies, 4 runs (4 atoms, 196 k-points): from 7 s (bands at 21 k-points) to 24 s (bands at 150 k-points) on 4 vCPUs (AMD EPYC), summing to 47 s.", "Our DFT code, HSE06 single point with band energies (4 atoms, 196 k-points, bands at 3 k-points): 65 s on 16 vCPUs (AMD EPYC).", "Our DFT code, r²SCAN single point with band energies (4 atoms, 196 k-points, bands at 4 k-points): 8 s on 4 vCPUs (AMD EPYC).", "Our DFT code, r²SCAN DFPT Γ-point phonons, permittivity and Born charges with their ground state (4 atoms, 392 k-points, further k-points of its own for the field's response): 49 s on 16 vCPUs (AMD EPYC).", "pydefect, finite-size charge corrections, 27 runs: 2 to 3 s each on 4 vCPUs, summing to 59 s.", "Its runs, timed or not, include those on the perfect crystal, and the semilocal search for the defect's structures."]}}